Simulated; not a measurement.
{"formula": "BaMnAsO6", "space_group": "P312", "property": "orbital make-up of the electronic states", "method": {"name": "r²SCAN+U (U = 1.7 eV on Mn), with Löwdin's projections of the states", "program": "our DFT code", "known_error": "In our tests on eleven compounds of Cr to Ni, VASP's U, which acts on other orbitals than our DFT code's, gave the d states 1 to 9 points more of the valence edge, in one made the lowest empty state another band's, and moved the d states' centre up by up to 0.4 eV and the anion's p down by up to 0.6 in the five where those were compared, while another choice of orbitals often changes a share by 10 to 60% of itself."}, "notes": ["Our DFT code projects the states on free atoms' orbitals, made orthogonal by Löwdin's method, and our own script averages over energy, so counts and shares are approximate.", "A shell's centre is the mean energy of the middle 80% of its filled states, over all its element's atoms, and its marks are the means around their 10% and 90% points. Its count includes its share of the bonds, so a formally empty shell has one too.", "What a shell has below the lowest energy that is counted, as in the 2s bands of N, O and F, is left out, so its count can be short.", "Energies are from the Fermi level, and states are counted down to −12 eV, or −17 for Ba 5p and As 4s. A shell may have gaps between its marks, so its centre is a mean and needn't be a level. Weight in a distant band can pull a mark far out, and the centre too.", "The U lowers the filled states of the shell that it acts on and raises the empty ones, so these figures depend on its size.", "Densities of states are of both spins, and are converged to about 5%, except beside narrow peaks and in dips. Those at the Fermi level are averaged over about 0.1 eV, so beside a steep edge they take in its tail.", "The rest of the states lies in shells that aren't named, such as most elements' outer s, or in no orbital, as between the atoms. Most metals' empty p shells aren't projected on, so their neighbours' counts and shares take in part of that weight.", "The empty d shell of Ba is projected on for the shares, and not for the counts.", "The d shell of Ba is wide enough to take in part of the neighbours' states, so its weight at the Fermi level can be too high.", "These states are calculated without spin–orbit coupling, which would split Ba 5p.", "The remaining notes are on the crystal's structure and ground state.", "r²SCAN+U can choose the wrong magnetic order, or give one to a crystal that really has none."], "caution": "The crystal's structure or ground state is in some doubt; see the notes after the results.", "values": {"filled_shells": {"Ba 5p": {"electrons_per_atom": 5.9, "centre_eV": -10.16, "lower_mark_eV": -10.4, "upper_mark_eV": -8.6}, "Mn 3d": {"electrons_per_atom": 4.8, "centre_eV": -3.71, "lower_mark_eV": -5.7, "upper_mark_eV": -1.1}, "As 4s": {"electrons_per_atom": 0.6, "centre_eV": -8.7, "lower_mark_eV": -10.0, "upper_mark_eV": -7.1}, "As 4p": {"electrons_per_atom": 1.1, "centre_eV": -5.12, "lower_mark_eV": -5.8, "upper_mark_eV": -2.8}, "O 2p": {"electrons_per_atom": 4.9, "centre_eV": -2.44, "lower_mark_eV": -5.8, "upper_mark_eV": -0.6}}, "states_at_the_fermi_level_per_eV_per_atom": 0.14, "mean_states_per_eV_per_atom_in_ranges_from_the_fermi_level": {"−1.5 to 0 eV": 0.97, "−0.3 to 0 eV": 0.36, "0 to 0.3 eV": 0.31, "0 to 1.5 eV": 0.074}, "shares_at_the_fermi_level_percent": {"O 2p": 80, "Mn 3d": 17, "Ba 5d": 1, "the rest": 3}, "states_at_the_fermi_level_per_eV_per_atom_of_its_element": {"Ba 5d": 0.014, "Mn 3d": 0.21, "As 4s": 0.0, "As 4p": 0.003, "O 2p": 0.17}}, "structure": {"cell": {"a": 4.936, "c": 5.832}, "sites": [["Ba", "1a", 0, 0, 0], ["Mn", "1d", "1/3", "2/3", 0.5], ["As", "1f", "2/3", "1/3", 0.5], ["O", "6l", 0.394, 0.0072, 0.3193]], "relaxed_in": "r²SCAN+U (U = 1.7 eV on Mn)", "starting_structure": "a calculated one from the Alexandria database"}, "ground_state": {"method": "r²SCAN+U", "program": "our DFT code", "energy_above_hull_meV_per_atom": 121, "magnetic_order": "ferromagnetic"}, "notes_on_the_results": {"notes": ["Within 1.5 eV of the Fermi level the density of states, per eV and atom and averaged over about 0.1 eV, is highest (1.54) at −0.80 eV. It stays above half of that from −1.68 to −0.53 eV, which reaches beyond those 1.5 eV. Within 1.5 eV of the Fermi level it is lowest (0.000) at the upper end of that range.", "The remaining notes are on the crystal's structure and ground state.", "The Mn ions lie on a symmetry axis and, by a rough count from the net moment, may have their d level partly filled, and no run started from a Jahn–Teller distortion that alternates from ion to ion. So r²SCAN+U could have missed a gap that needs such a distortion, or an order of the orbitals or charges.", "The electrons with a U may settle in several states, and this is the lowest that a search found in this cell.", "The crystal comes out as a metal with its U, which suits insulators: a U favours moments, and an order of charges or orbitals that would open a gap can be missed."]}, "run_times": {"this_property": ["Our DFT code, r²SCAN+U single point with density of states, 2 runs (9 atoms, 384 k-points, 2,475-point k-mesh for the density of states, spin-polarised): 38 to 40 s each on 16 vCPUs (AMD EPYC).", "Of these, the runs added for the analysis of the shells (methods run: r²SCAN+U) used 10 vCPU-minutes.", "Of these, the runs added for the analysis of the Fermi level (methods run: r²SCAN+U) used 11 vCPU-minutes.", "A calculation may also rest on runs that weren't added for it."]}}